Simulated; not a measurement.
{"formula": "KOH·H2O", "space_group": "P2_1/c", "property": "electronic permittivity and Born charges", "method": {"name": "HSE06 perturbation theory, with the ions held, on the structure from r²SCAN", "program": "dft", "known_error": "In our tests of HSE06 on 19 crystals without moments, the electronic permittivity was typically 2% from the measured one, and at worst 35% too low, but no tested crystal was molecular or hydrogen-bonded."}, "notes": ["The indices and the reflectance, at normal incidence, hold well below the gap and above the vibrations, and the polarisability is by Clausius and Mossotti's relation. A single permittivity is a mean over directions, and the single index and the reflectance follow from the mean electronic permittivity. The principal indices are listed lowest first, and the birefringence is their spread.", "Tensors have x along a and y in the plane of a and b, and a Born tensor is that of the atom at its site's listed position, with a row for each direction of the field. An element's sites are numbered in the structure's order.", "The structure's stability wasn't tested in HSE06.", "The remaining notes are on the crystal's structure and ground state.", "The gap in r²SCAN is typically 20 to 30% too narrow, by our tests."], "structure": {"cell": {"a": 5.817, "b": 5.734, "c": 7.827, "beta": 109.53}, "sites": [["K", "4e", 0.2031, 0.2448, 0.4248], ["O", "4e", 0.1552, 0.7438, 0.4142], ["O", "4e", 0.4448, 0.6368, 0.7372], ["H", "4e", 0.269, 0.701, 0.5399], ["H", "4e", 0.2685, 0.7089, 0.8462], ["H", "4e", 0.488, 0.0271, 0.2469]], "relaxed_in": "r²SCAN", "starting_structure": "a calculated one from the Materials Project"}, "values": {"electronic_permittivity": 2.21, "refractive_index": 1.49, "principal_refractive_indices": [1.472, 1.473, 1.512], "birefringence": 0.041, "reflectance_below_the_gap": 0.038, "electronic_polarisability_Å3_per_formula_unit": 4.21, "electronic_permittivity_tensor": [[2.18, 0, -0.04], [0, 2.17, 0], [-0.04, 0, 2.28]], "born_charges_e": [{"site": "K", "mean": 1.16, "tensor": [[1.18, -0.01, 0.01], [-0.01, 1.13, 0.04], [0.01, 0, 1.16]]}, {"site": "O1", "mean": -1.39, "tensor": [[-1.32, -0.11, 0.16], [-0.09, -1.11, 0.23], [0.16, 0.3, -1.75]]}, {"site": "O2", "mean": -1.51, "tensor": [[-1.43, 0.09, 0.11], [0.14, -1.38, 0.05], [0.11, 0.02, -1.73]]}, {"site": "H1", "mean": 0.69, "tensor": [[0.29, -0.09, 0.28], [-0.1, 0.38, -0.29], [0.34, -0.34, 1.41]]}, {"site": "H2", "mean": 0.69, "tensor": [[1.01, -0.3, -0.56], [-0.28, 0.4, 0.19], [-0.61, 0.22, 0.65]]}, {"site": "H3", "mean": 0.36, "tensor": [[0.26, 0.08, 0], [0.08, 0.57, 0.03], [0, 0.03, 0.26]]}]}, "ground_state": {"method": "r²SCAN", "program": "dft", "energy_above_hull_meV_per_atom": 0, "magnetic_order": "none"}, "run_times": {"this_property": ["HSE06 single point (24 atoms, 12 k-points): 10 s on 16 vCPUs (AMD EPYC).", "HSE06 DFPT permittivity and Born charges with their ground state (24 atoms, 12 k-points, further k-points of its own for the field's response): 41 s on 16 vCPUs (AMD EPYC).", "Together these used 14 vCPU-minutes."]}}